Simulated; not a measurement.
{"formula": "Ho3Al5O12", "space_group": "Ia-3d", "property": "electronic permittivity and Born charges", "method": {"name": "HSE06 perturbation theory, with the ions held, on the structure from r²SCAN", "program": "our DFT code", "known_error": "In our tests of HSE06 on 19 crystals without moments, the electronic permittivity was typically 2% from the measured one, and at worst 35% too low, but no tested crystal had 4f in the core."}, "notes": ["The indices and the reflectance, at normal incidence, hold well below the gap and above the vibrations, and the polarisability is by Clausius and Mossotti's relation.", "Tensors have x along a and y in the plane of a and b, and a Born tensor is that of the atom at its site's listed position, with a row for each direction of the field. An element's sites are numbered in the structure's order.", "The structure's stability wasn't tested in HSE06.", "The remaining notes are on the crystal's structure and ground state.", "Ho is calculated as trivalent, with its 4f electrons held in the core, so their moment and levels are left out. Its PAW file is pslibrary's, regenerated with an added f projector that was set by agreement with VASP.", "The gap in r²SCAN is usually too narrow, but the 4f levels that are left out, above all Pr's and Tb's, can really lie inside a wide gap, and make the real one narrower still."], "values": {"electronic_permittivity": 3.3, "refractive_index": 1.82, "principal_refractive_indices": [1.818, 1.818, 1.818], "birefringence": 0.0, "reflectance_below_the_gap": 0.084, "electronic_polarisability_Å3_per_formula_unit": 22.2, "electronic_permittivity_tensor": [[3.3, 0, 0], [0, 3.3, 0], [0, 0, 3.3]], "born_charges_e": [{"site": "Ho", "mean": 3.68, "tensor": [[3.79, 0, 0], [0, 3.62, -0.17], [0, -0.17, 3.62]]}, {"site": "Al1", "mean": 3.03, "tensor": [[3.03, 0.12, 0.22], [0.22, 3.03, 0.12], [0.12, 0.22, 3.03]]}, {"site": "Al2", "mean": 2.69, "tensor": [[3.02, 0, 0], [0, 2.53, 0.07], [0, -0.07, 2.53]]}, {"site": "O", "mean": -2.1, "tensor": [[-2.08, 0, -0.01], [0.03, -2.03, 0.18], [-0.01, 0.11, -2.19]]}]}, "measured": ["Measured: refractive index 1.8567 (at 589 nm).", "Measured: refractive index 1.858 (garnet, at 589 nm)."], "structure": {"cell": {"a": 11.963}, "sites": [["Ho", "24c", 0.125, 0, 0.25], ["Al", "16a", 0, 0, 0], ["Al", "24d", 0.375, 0, 0.25], ["O", "96h", 0.0304, 0.0513, 0.6491]], "relaxed_in": "r²SCAN", "starting_structure": "a calculated one from the Materials Project"}, "ground_state": {"method": "r²SCAN", "program": "our DFT code", "energy_above_hull_meV_per_atom": 0, "magnetic_order_without_4f_moments": "none"}, "run_times": {"this_property": ["Our DFT code, HSE06 single point (80 atoms, 2×2×2 k-mesh): 4.2 min on 16 vCPUs (Intel Xeon).", "Our DFT code, HSE06 DFPT permittivity and Born charges with their ground state (80 atoms, 2×2×2 k-mesh): 4.6 min on 32 vCPUs (AMD EPYC).", "Together these used 3.6 vCPU-hours."]}}